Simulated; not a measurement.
{"formula": "Li2PaPuO6", "space_group": "R-3", "property": "relaxed structure and formation energy", "method": {"name": "r²SCAN", "program": "dft", "known_error": "On compounds of Pa to Cm in our tests, with or without rVV10, it missed over 50 measured formation enthalpies by 0.07 to 0.08 eV per atom and 147 volumes by 2.2% on average."}, "notes": ["A learned potential took the relaxation's first steps, and DFT finished it. No distortion of lower symmetry was looked for, except any that an order of spins or orbitals brings, so the crystal may be unstable against one.", "The values with spin–orbit coupling rest on a further run, with no atom moved and the spins started along c. All the others leave it out. With Pa to Cm we haven't tested the coupling's effect on the formation energy against measurement, and it can differ much between functionals and between programs.", "The hull is built from a list of measured and predicted phases of these elements, in the same method. Most of those were relaxed by a learned potential and then loosely by DFT, which in a few left the potential's cell as it was.", "In our tests the cohesive energies of Th to Cm missed by up to 1 eV per atom.", "The density takes Pu's mass number as 244.", "The formation energy is relative to bcc Li, tetragonal Pa, distorted δ-Pu (not its usual form, antiferromagnetic in r²SCAN, unlike the real metal) and O₂ molecules.", "Our list of phases has no other structure of this formula, so none was compared.", "Few compounds of Pa have been made, so a missing competing phase is likelier than usual.", "A partly filled 5f shell has several states in r²SCAN, and a calculation can end in one that is up to 0.1 eV per atom above the lowest, with another gap and another ranking of the magnetic orders.", "The moments on plutonium are the spins alone, without the orbital moment, which opposes the spin and is usually as large or larger. The real moments on plutonium, and their order, may be quite different, or they may vanish.", "Protactinium and plutonium have no stable isotopes, so this crystal is radioactive.", "r²SCAN can choose the wrong magnetic order, or give one to a crystal that really has none."], "structure": {"cell": {"a": 5.393, "c": 15.272}, "sites": [["Li", "6c", 0, 0, 0.2191], ["Pa", "3a", 0, 0, 0], ["Pu", "3b", 0, 0, 0.5], ["O", "18f", 0.0055, 0.3566, 0.7545]], "relaxed_in": "r²SCAN", "before_relaxation": {"source": "a calculated one from the Alexandria database", "space_group": "R-3", "cell": {"a": 5.444, "c": 15.341}, "sites": [["Li", "6c", 0, 0, 0.2155], ["Pa", "3a", 0, 0, 0], ["Pu", "3b", 0, 0, 0.5], ["O", "18f", 0.0064, 0.3618, 0.755]]}}, "values": {"formation_energy_eV_per_atom": -3.076, "energy_above_hull_meV_per_atom": 63, "cohesive_energy_eV_per_atom": 6.06, "band_gap_eV": 1.29, "gap_is_direct": false, "least_direct_gap_eV": 1.31, "density_g_per_cm3": 7.57, "volume_Å3_per_atom": 12.82, "magnetic_order": "ferromagnetic", "kind_of_order_is_decided_in_this_method": true, "net_moment_μB_per_formula_unit": 3.0, "formation_energy_with_spin_orbit_eV_per_atom": -3.124, "band_gap_with_spin_orbit_eV": 1.21, "dimensions_of_bonding": 3, "is_polar": false, "nearest_neighbours_Å": {"Li–O": 1.95, "Pu–O": 2.14, "Pa–O": 2.18}, "neighbours": {"Li": "6 O (3 at 1.95 and 3 at 2.64 Å) [LiO₆ octahedron, uneven bonds, angles 69 to 116°]", "Pa": "6 O at 2.18 Å [PaO₆ octahedron, angles 86 to 94°]", "Pu": "6 O at 2.14 Å [PuO₆ octahedron]", "O": "2 Li at 1.95 and 2.64 Å, 1 Pu at 2.14 Å and 1 Pa at 2.18 Å"}, "shortest_distances_of_other_pairs_Å": {"Li–Pu": 3.22, "Li–Pa": 3.35, "Li–Li": 3.5}, "lowest_mixture_of_other_formulas": [{"formula": "LiPa3O8", "space_group": "Pm-3m", "share_of_atoms": 0.4, "formation_energy_eV_per_atom": -3.697, "structure_is_from": "Alexandria"}, {"formula": "Li5PuO6", "space_group": "C2/m", "share_of_atoms": 0.4, "formation_energy_eV_per_atom": -2.358, "structure_is_from": "Alexandria"}, {"formula": "PuO2", "space_group": "Fm-3m", "share_of_atoms": 0.2, "formation_energy_eV_per_atom": -3.581, "structure_is_from": "the Materials Project"}], "energy_above_that_mixture_meV_per_atom": 63}, "notes_on_the_results": {"notes": ["Through its 6 O, Li shares a face with 1 Pa, edges with 3 Li and 3 Pu, and corners with 3 Pa. Through its 6 O, Pa shares faces with 2 Li, and corners with 6 Li and 6 Pu. Through its 6 O, Pu shares edges with 6 Li, and corners with 6 Pa.", "The band gap is indirect, from Γ to the zone-boundary point k = (0.5, 0, 0.5). Both edges of the gap belong to the majority spin. The least direct gap within one spin lies at Γ. r²SCAN puts the filled 5f levels of plutonium too high and the empty ones too low, so the real gap may be much wider than r²SCAN's, as it was by 1.5 to 2 eV in our tests of three dioxides. Here k is in the reciprocal axes of the conventional cell."]}, "run_times": {"relaxation_and_ground_state": ["The learned potential PET-OMat, first guess at the structure, which DFT may not use (10 atoms): 7 s on 4 vCPUs (AMD EPYC).", "r²SCAN single point, 4 runs (10 atoms): from 15 s (6×6×6 k-mesh, light settings) to 49 s (6×6×6 k-mesh, spin-polarised, light settings) on 4 vCPUs (Intel Xeon), summing to 2.4 min.", "r²SCAN single point, 12 runs (spin-polarised): from 10 s (10 atoms, 81 k-points) to 2.2 min (20 atoms, 108 k-points, light settings) on 16 vCPUs, summing to 12 min.", "r²SCAN relaxation, 3 runs (spin-polarised): from 41 s (10 atoms, 7×7×7 k-mesh, 7 steps) to 85 s (10 atoms, 100 k-points, 11 steps) on 16 vCPUs, summing to 3.4 min.", "r²SCAN single point with band energies, 2 runs (10 atoms, 7×7×7 k-mesh, spin-polarised): 3.3 min (bands at 43 k-points) and 3.3 min (bands at 261 k-points) on 16 vCPUs (Intel Xeon).", "r²SCAN single point with band energies (10 atoms, 48 k-points, bands at 15 k-points, spin-polarised): 3.3 min on 4 vCPUs (Intel Xeon).", "r²SCAN+SOC single point with band energies (10 atoms, 48 k-points, bands at 15 k-points): 27 s on 16 vCPUs (AMD EPYC).", "Together these used 6.3 vCPU-hours."]}}